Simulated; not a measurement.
{"formula": "C14H13N3O7", "space_group": "P-1", "property": "electric field gradients and quadrupole couplings", "method": {"name": "r²SCAN+rVV10", "program": "dft", "known_error": "In our tests on 74 crystals, 83 quadrupole couplings of various elements lay typically 10% from the measured ones, and within 25% four times in five, though small ones can be far off."}, "notes": ["The gradients are for atoms at rest. Vzz is the tensor's principal value of largest size. A coupling is the size of eQVzz/h, for the isotope's tabulated quadrupole moment Q (Stone, IAEA, INDC(NDS)-0833, 2021). A site's number counts its element's sites in the structure's order.", "Our tests had no ²H, and no ¹⁴N in a molecule. Where water or a CH₃, NH₃ or NH₄ group turns, a measured coupling is an average, and can be far smaller.", "The remaining notes are on the crystal's structure and ground state.", "In a crystal of molecules, the gap in r²SCAN+rVV10 was typically 35 to 45% narrower than by G₀W₀ in our tests."], "structure": {"cell": {"a": 6.801, "b": 10.567, "c": 11.16, "alpha": 110.12, "beta": 104.66, "gamma": 103.85}, "sites": [["C", "2i", 0.0119, 0.1929, 0.1843], ["C", "2i", 0.0034, 0.5988, 0.3836], ["C", "2i", 0.038, 0.8899, 0.7406], ["C", "2i", 0.0643, 0.648, 0.198], ["C", "2i", 0.0986, 0.8581, 0.9552], ["C", "2i", 0.1447, 0.4477, 0.8898], ["C", "2i", 0.1395, 0.6722, 0.3354], ["C", "2i", 0.2057, 0.4975, 0.7044], ["C", "2i", 0.2112, 0.0304, 0.8223], ["C", "2i", 0.2593, 0.9939, 0.0268], ["C", "2i", 0.28, 0.52, 0.8409], ["C", "2i", 0.2841, 0.1232, 0.7556], ["C", "2i", 0.3153, 0.0803, 0.9609], ["C", "2i", 0.3687, 0.7699, 0.4289], ["H", "2i", 0.0662, 0.9712, 0.5922], ["H", "2i", 0.0558, 0.7927, 0.0074], ["H", "2i", 0.0609, 0.6179, 0.4905], ["H", "2i", 0.1726, 0.7037, 0.1608], ["H", "2i", 0.203, 0.4658, 0.9962], ["H", "2i", 0.3108, 0.5546, 0.6664], ["H", "2i", 0.3252, 0.2542, 0.5186], ["H", "2i", 0.3887, 0.8031, 0.5364], ["H", "2i", 0.4444, 0.5916, 0.9095], ["H", "2i", 0.4206, 0.8654, 0.4109], ["H", "2i", 0.4426, 0.1858, 0.0188], ["H", "2i", 0.4585, 0.314, 0.6874], ["H", "2i", 0.4626, 0.59, 0.3958], ["O", "2i", 0.059, 0.1512, 0.3861], ["O", "2i", 0.1837, 0.0688, 0.6213], ["O", "2i", 0.242, 0.3855, 0.1767], ["O", "2i", 0.2796, 0.3897, 0.3761], ["O", "2i", 0.3198, 0.9728, 0.2301], ["O", "2i", 0.4305, 0.2415, 0.8193], ["O", "2i", 0.4943, 0.8269, 0.7661], ["N", "2i", 0.1874, 0.3308, 0.2499], ["N", "2i", 0.368, 0.0495, 0.1726], ["N", "2i", 0.477, 0.3077, 0.5966]], "relaxed_in": "r²SCAN+rVV10", "starting_structure": "a measured one from the Crystallography Open Database"}, "values": {"sites": {"C1": {"Vzz_1e21_V_per_m2": 2.79, "asymmetry": 0.49}, "C2": {"Vzz_1e21_V_per_m2": 2.94, "asymmetry": 0.17}, "C3": {"Vzz_1e21_V_per_m2": 3.34, "asymmetry": 0.41}, "C4": {"Vzz_1e21_V_per_m2": 3.06, "asymmetry": 0.13}, "C5": {"Vzz_1e21_V_per_m2": 3.98, "asymmetry": 0.23}, "C6": {"Vzz_1e21_V_per_m2": 3.17, "asymmetry": 0.05}, "C7": {"Vzz_1e21_V_per_m2": 2.32, "asymmetry": 0.64}, "C8": {"Vzz_1e21_V_per_m2": 2.9, "asymmetry": 0.14}, "C9": {"Vzz_1e21_V_per_m2": 1.33, "asymmetry": 0.77}, "C10": {"Vzz_1e21_V_per_m2": 2.67, "asymmetry": 0.69}, "C11": {"Vzz_1e21_V_per_m2": 3.21, "asymmetry": 0.08}, "C12": {"Vzz_1e21_V_per_m2": 3.31, "asymmetry": 0.76}, "C13": {"Vzz_1e21_V_per_m2": 4.12, "asymmetry": 0.25}, "C14": {"Vzz_1e21_V_per_m2": 3.99, "asymmetry": 0.29}, "H1": {"Vzz_1e21_V_per_m2": 1.91, "asymmetry": 0.25, "isotope": "2H", "quadrupole_coupling_size_MHz": 0.132, "highest_NQR_line_MHz": 0.107}, "H2": {"Vzz_1e21_V_per_m2": 2.83, "asymmetry": 0.01, "isotope": "2H", "quadrupole_coupling_size_MHz": 0.195, "highest_NQR_line_MHz": 0.147}, "H3": {"Vzz_1e21_V_per_m2": 2.86, "asymmetry": 0.07, "isotope": "2H", "quadrupole_coupling_size_MHz": 0.198, "highest_NQR_line_MHz": 0.152}, "H4": {"Vzz_1e21_V_per_m2": 2.82, "asymmetry": 0.08, "isotope": "2H", "quadrupole_coupling_size_MHz": 0.195, "highest_NQR_line_MHz": 0.15}, "H5": {"Vzz_1e21_V_per_m2": 2.87, "asymmetry": 0.05, "isotope": "2H", "quadrupole_coupling_size_MHz": 0.198, "highest_NQR_line_MHz": 0.151}, "H6": {"Vzz_1e21_V_per_m2": 2.87, "asymmetry": 0.05, "isotope": "2H", "quadrupole_coupling_size_MHz": 0.198, "highest_NQR_line_MHz": 0.151}, "H7": {"Vzz_1e21_V_per_m2": 2.63, "asymmetry": 0.04, "isotope": "2H", "quadrupole_coupling_size_MHz": 0.182, "highest_NQR_line_MHz": 0.138}, "H8": {"Vzz_1e21_V_per_m2": 2.64, "asymmetry": 0.06, "isotope": "2H", "quadrupole_coupling_size_MHz": 0.182, "highest_NQR_line_MHz": 0.14}, "H9": {"Vzz_1e21_V_per_m2": 2.9, "asymmetry": 0.04, "isotope": "2H", "quadrupole_coupling_size_MHz": 0.2, "highest_NQR_line_MHz": 0.152}, "H10": {"Vzz_1e21_V_per_m2": 2.69, "asymmetry": 0.06, "isotope": "2H", "quadrupole_coupling_size_MHz": 0.186, "highest_NQR_line_MHz": 0.142}, "H11": {"Vzz_1e21_V_per_m2": 2.82, "asymmetry": 0.01, "isotope": "2H", "quadrupole_coupling_size_MHz": 0.195, "highest_NQR_line_MHz": 0.146}, "H12": {"Vzz_1e21_V_per_m2": 2.67, "asymmetry": 0.02, "isotope": "2H", "quadrupole_coupling_size_MHz": 0.185, "highest_NQR_line_MHz": 0.14}, "H13": {"Vzz_1e21_V_per_m2": 3.0, "asymmetry": 0.04, "isotope": "2H", "quadrupole_coupling_size_MHz": 0.207, "highest_NQR_line_MHz": 0.158}, "O1": {"Vzz_1e21_V_per_m2": -13.4, "asymmetry": 0.62, "isotope": "17O", "quadrupole_coupling_size_MHz": 8.29, "highest_NQR_line_MHz": 2.34}, "O2": {"Vzz_1e21_V_per_m2": 11.5, "asymmetry": 0.16, "isotope": "17O", "quadrupole_coupling_size_MHz": 7.13, "highest_NQR_line_MHz": 2.13}, "O3": {"Vzz_1e21_V_per_m2": -21.5, "asymmetry": 0.76, "isotope": "17O", "quadrupole_coupling_size_MHz": 13.3, "highest_NQR_line_MHz": 3.66}, "O4": {"Vzz_1e21_V_per_m2": -21.6, "asymmetry": 0.78, "isotope": "17O", "quadrupole_coupling_size_MHz": 13.4, "highest_NQR_line_MHz": 3.68}, "O5": {"Vzz_1e21_V_per_m2": -21.8, "asymmetry": 0.73, "isotope": "17O", "quadrupole_coupling_size_MHz": 13.5, "highest_NQR_line_MHz": 3.74}, "O6": {"Vzz_1e21_V_per_m2": -13.2, "asymmetry": 0.24, "isotope": "17O", "quadrupole_coupling_size_MHz": 8.16, "highest_NQR_line_MHz": 2.42}, "O7": {"Vzz_1e21_V_per_m2": -21.7, "asymmetry": 0.76, "isotope": "17O", "quadrupole_coupling_size_MHz": 13.4, "highest_NQR_line_MHz": 3.7}, "N1": {"Vzz_1e21_V_per_m2": -2.02, "asymmetry": 0.38, "Vzz_axis": "at 60° to its shortest bond (to O)", "isotope": "14N", "quadrupole_coupling_size_MHz": 0.997, "highest_NQR_line_MHz": 0.842}, "N2": {"Vzz_1e21_V_per_m2": -2.21, "asymmetry": 0.24, "Vzz_axis": "at 61° to its shortest bond (to O)", "isotope": "14N", "quadrupole_coupling_size_MHz": 1.09, "highest_NQR_line_MHz": 0.886}, "N3": {"Vzz_1e21_V_per_m2": 2.13, "asymmetry": 0.38, "Vzz_axis": "towards a neighbouring C", "isotope": "14N", "quadrupole_coupling_size_MHz": 1.05, "highest_NQR_line_MHz": 0.892}}}, "ground_state": {"method": "r²SCAN+rVV10", "program": "dft", "energy_above_hull_meV_per_atom": 366, "magnetic_order": "none"}, "notes_on_the_results": {"notes": ["By Löwdin's projections, N1's p orbital along the axis of Vzz holds 1.13 electrons, and the two across it 1.06 each on average; N2's p orbital along the axis of Vzz holds 1.13 electrons, and the two across it 1.07 each on average; N3's p orbital along the axis of Vzz holds 1.27 electrons, and the two across it 1.40 each on average. These counts move charge from anions to cations, so they compare only between sites with like neighbours, and to about 0.03 electron. In our tests an imbalance of under 0.2 electron followed the gradient poorly.", "The remaining notes are on the crystal's structure and ground state.", "Its volume ends 8% smaller than in the measured structure from which it began. The calculation leaves out thermal and zero-point expansion."]}, "run_times": {"this_property": ["r²SCAN+rVV10 single point with electric field gradients (74 atoms, 72 k-points): 30 s on 16 vCPUs (AMD EPYC).", "r²SCAN+rVV10 single point (74 atoms, 72 k-points): 64 s on 16 vCPUs (Intel Xeon).", "Together these used 25 vCPU-minutes."]}}